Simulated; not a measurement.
{"formula": "C2H6AlCl3Te", "space_group": "Pbcm", "property": "band gap", "method": {"name": "HSE06, without phonons or spin–orbit coupling, but for the values that name the coupling", "program": "dft", "known_error": "In our tests on crystals of molecules or rare-gas atoms, HSE06's gap was 2 to 4.6 eV narrower than our G₀W₀'s and 3.8 narrower than one measured band gap, though 0.3 above one edge of absorption."}, "notes": ["HSE06's band edges were sought on its k-mesh, at points where the ground state's bands lie at or near their edges, and where its own levels pointed to a narrower gap. So a place that symmetry doesn't fix is usually taken from those bands, and is only rough.", "The change that spin–orbit coupling makes to the gap is from HSE06 made self-consistent with it.", "Coordinates of k are in the reciprocal axes of the conventional cell."], "values": {"band_gap_eV": 4.96, "gap_type": "indirect", "valence_top_at": "zone-boundary point k = (0.5, 0, 0)", "conduction_bottom_at": "near k = (0, 0, 0.4)", "least_direct_gap_eV": 5.06, "least_direct_gap_at": "near k = (0, 0, 0.4)", "band_gap_with_spin_orbit_eV": 4.95, "least_direct_gap_with_spin_orbit_eV": 5.05}, "structure": {"cell": {"a": 6.17, "b": 13.019, "c": 10.334}, "sites": [["Al", "4d", 0.0354, 0.0607, 0.25], ["C", "8e", 0.361, 0.6418, 0.6018], ["H", "8e", 0.2795, 0.6411, 0.5087], ["H", "8e", 0.4551, 0.7118, 0.615], ["H", "8e", 0.4607, 0.5737, 0.6138], ["Te", "4d", 0.1198, 0.8578, 0.25], ["Cl", "4d", 0.3092, 0.5775, 0.25], ["Cl", "8e", 0.1723, 0.1201, 0.0758]], "relaxed_in": "r²SCAN+rVV10", "starting_structure": "a measured one from the Crystallography Open Database"}, "ground_state": {"method": "r²SCAN+rVV10", "program": "dft", "energy_above_hull_meV_per_atom": 75, "band_gap_eV": 4.23, "band_gap_with_spin_orbit_eV": 4.22, "magnetic_order": "none"}, "run_times": {"this_property": ["HSE06 single point with band energies (52 atoms, 12 k-points, bands at 8 k-points): 33 s on 32 vCPUs (Intel Xeon).", "HSE06 single point with band energies (52 atoms, 4 k-points, bands at 1 k-point): 20 s on 16 vCPUs (Intel Xeon).", "HSE06+SOC single point with band energies (52 atoms, 4 k-points, bands at 1 k-point): 82 s on 32 vCPUs (Intel Xeon).", "Together these used 67 vCPU-minutes."]}}